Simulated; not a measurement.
{"material": "amorphous Nb₀.₈Mg₀.₂O₁.₆N₀.₄ on GaN", "family": "amorphous insulators on GaN and silicon carbide", "design": {"channel": "GaN", "host": "Nb", "guest": "Mg", "share": 0.2, "nitrogen": 0.2}, "what": "one periodic stack of amorphous Nb₀.₈Mg₀.₂O₁.₆N₀.₄ and GaN(0001), with two interfaces", "formula": "Ga120Mg7Nb28H18N136O62", "method": "Quenched from the melt with the learned potential PET-MAD, and partly relaxed in r²SCAN with the channel's inner planes held. The barriers use this stack's line-up, HSE06 edges for the channel, and dielectric-dependent PBE0 edges for the vibrating glass. The channel is two mirrored halves, whose backs are capped with hydrogen and face each other across a gap.", "check_against_measurements": {"summary": "Barriers for holes were compared with 18 photoemission values from three groups, mostly of simple oxides on GaN. A change of insulator within one group's values was 0.63 eV off, against 1.03 eV for predicting no change, but among the metal oxides alone it was hardly better than predicting no change. Barriers for electrons failed the same check (1.6 eV off, no better than no change), and oxynitrides, the interface's own dipole and the other properties are unchecked.", "properties": {"barrier for holes": {"bar": "missed, with an error in a change of 0.63 eV, where 0.5 was allowed and predicting no change gives 1.03", "least_change_taken_as_resolved": "0.65 eV"}}, "failed": {"barrier for electrons": "an error in a change of 1.63 eV, against a bar of 0.50 and 1.60 for predicting no change"}}, "known_limit": "Against 12 measured cases on GaN and SiC, ten of this method's conduction edges were within about 0.8 eV, as often high as low. MgO's was about 3 eV too low, and that of an oxide of Al and Ti 1.5 eV too high. So a change in the barrier for electrons between insulators was no better than predicting none.", "caveats": ["By our own rule, a cell is partly crystallised if its cations' strongest Bragg peak is over half a perfect crystal's. Glassy ones have 0.15 to 0.4 of it, and some lie between.", "The hybrid's gaps of these glasses can miss those of real films by about 2 eV either way. Silica's is 9.9 eV against a measured 8.9 (Afanas'ev and Stesmans, 2000), and MgO's barriers on GaN are 2.3 eV for holes and 0.1 for electrons, against a measured 1.2 and 2.8 (Supardan and colleagues, 2019)."], "quench_ps": 13.8, "partly_crystallised": false, "strongest_bragg_peak_of_the_cations": 0.39, "barriers_ev": {"electrons": 0.636, "holes": 0.223}, "r2scan_gap_at_one_k_point_ev": 2.318, "largest_force_left_ev_angstrom": 0.249, "structure_from_learned_potential": {"lattice_angstrom": [[9.567, 5.524, 0.0], [-9.567, 5.524, 0.0], [0.0, 0.0, 47.036]], "sites_fractional": [["Ga", 0.0005, 0.5068, 0.5951], ["Ga", 0.1666, 0.836, 0.5891], ["Ga", 0.0017, 0.0076, 0.5958], ["Ga", 0.1693, 0.3393, 0.5968], ["Ga", 0.3358, 0.6726, 0.595], ["Ga", 0.3313, 0.1696, 0.5966], ["Ga", 0.4983, 0.5062, 0.5967], ["Ga", 0.672, 0.8415, 0.5959], ["Ga", 0.5016, 0.0039, 0.5956], ["Ga", 0.6701, 0.3369, 0.5989], ["Ga", 0.827, 0.666, 0.5942], ["Ga", 0.8325, 0.1705, 0.6002], ["N", 0.1685, 0.6706, 0.5813], ["N", 0.3339, 0.0041, 0.5823], ["N", 0.168, 0.1725, 0.5818], ["N", 0.3321, 0.5042, 0.5818], ["N", 0.5032, 0.8384, 0.5824], ["N", 0.502, 0.3372, 0.585], ["N", 0.6636, 0.6713, 0.5817], ["N", 0.8361, 0.0089, 0.5824], ["N", 0.6684, 0.171, 0.5838], ["N", 0.8317, 0.501, 0.5817], ["N", 0.9983, 0.8362, 0.5832], ["N", 0.9993, 0.337, 0.5847], ["Ga", 0.167, 0.6654, 0.5399], ["Ga", 0.3354, 0.0024, 0.5403], ["Ga", 0.167, 0.1678, 0.5411], ["Ga", 0.3332, 0.4998, 0.541], ["Ga", 0.501, 0.8339, 0.5411], ["Ga", 0.5013, 0.3344, 0.5423], ["Ga", 0.6653, 0.6671, 0.5409], ["Ga", 0.8333, 0.0018, 0.5414], ["Ga", 0.6683, 0.1681, 0.542], ["Ga", 0.8323, 0.4991, 0.5409], ["Ga", 0.998, 0.8338, 0.5405], ["Ga", 0.9994, 0.3324, 0.5422], ["N", 0.0, 0.5, 0.5277], ["N", 0.1667, 0.8333, 0.5277], ["N", 0.0, 0.0, 0.5277], ["N", 0.1667, 0.3333, 0.5277], ["N", 0.3333, 0.6667, 0.5277], ["N", 0.3333, 0.1667, 0.5277], ["N", 0.5, 0.5, 0.5277], ["N", 0.6667, 0.8333, 0.5277], ["N", 0.5, 0.0, 0.5277], ["N", 0.6667, 0.3333, 0.5277], ["N", 0.8333, 0.6667, 0.5277], ["N", 0.8333, 0.1667, 0.5277], ["Ga", 0.0, 0.5, 0.4861], ["Ga", 0.1667, 0.8333, 0.4861], ["Ga", 0.0, 0.0, 0.4861], ["Ga", 0.1667, 0.3333, 0.4861], ["Ga", 0.3333, 0.6667, 0.4861], ["Ga", 0.3333, 0.1667, 0.4861], ["Ga", 0.5, 0.5, 0.4861], ["Ga", 0.6667, 0.8333, 0.4861], ["Ga", 0.5, 0.0, 0.4861], ["Ga", 0.6667, 0.3333, 0.4861], ["Ga", 0.8333, 0.6667, 0.4861], ["Ga", 0.8333, 0.1667, 0.4861], ["N", 0.1667, 0.6667, 0.4725], ["N", 0.3333, 1.0, 0.4725], ["N", 0.1667, 0.1667, 0.4725], ["N", 0.3333, 0.5, 0.4725], ["N", 0.5, 0.8333, 0.4725], ["N", 0.5, 0.3333, 0.4725], ["N", 0.6667, 0.6667, 0.4725], ["N", 0.8333, 1.0, 0.4725], ["N", 0.6667, 0.1667, 0.4725], ["N", 0.8333, 0.5, 0.4725], ["N", 0.0, 0.8333, 0.4725], ["N", 1.0, 0.3333, 0.4725], ["Ga", 0.1667, 0.6667, 0.4309], ["Ga", 0.3333, 1.0, 0.4309], ["Ga", 0.1667, 0.1667, 0.4309], ["Ga", 0.3333, 0.5, 0.4309], ["Ga", 0.5, 0.8333, 0.4309], ["Ga", 0.5, 0.3333, 0.4309], ["Ga", 0.6667, 0.6667, 0.4309], ["Ga", 0.8333, 1.0, 0.4309], ["Ga", 0.6667, 0.1667, 0.4309], ["Ga", 0.8333, 0.5, 0.4309], ["Ga", 0.0, 0.8333, 0.4309], ["Ga", 1.0, 0.3333, 0.4309], ["N", 0.0, 0.5, 0.4173], ["N", 0.1667, 0.8333, 0.4173], ["N", 0.0, 0.0, 0.4173], ["N", 0.1667, 0.3333, 0.4173], ["N", 0.3333, 0.6667, 0.4173], ["N", 0.3333, 0.1667, 0.4173], ["N", 0.5, 0.5, 0.4173], ["N", 0.6667, 0.8333, 0.4173], ["N", 0.5, 0.0, 0.4173], ["N", 0.6667, 0.3333, 0.4173], ["N", 0.8333, 0.6667, 0.4173], ["N", 0.8333, 0.1667, 0.4173], ["Ga", 0.0, 0.5, 0.3757], ["Ga", 0.1667, 0.8333, 0.3757], ["Ga", 0.0, 0.0, 0.3757], ["Ga", 0.1667, 0.3333, 0.3757], ["Ga", 0.3333, 0.6667, 0.3757], ["Ga", 0.3333, 0.1667, 0.3757], ["Ga", 0.5, 0.5, 0.3757], ["Ga", 0.6667, 0.8333, 0.3757], ["Ga", 0.5, 0.0, 0.3757], ["Ga", 0.6667, 0.3333, 0.3757], ["Ga", 0.8333, 0.6667, 0.3757], ["Ga", 0.8333, 0.1667, 0.3757], ["N", 0.1667, 0.6667, 0.362], ["N", 0.3333, 1.0, 0.362], ["N", 0.1667, 0.1667, 0.362], ["N", 0.3333, 0.5, 0.362], ["N", 0.5, 0.8333, 0.362], ["N", 0.5, 0.3333, 0.362], ["N", 0.6667, 0.6667, 0.362], ["N", 0.8333, 1.0, 0.362], ["N", 0.6667, 0.1667, 0.362], ["N", 0.8333, 0.5, 0.362], ["N", 0.0, 0.8333, 0.362], ["N", 1.0, 0.3333, 0.362], ["H", 0.3333, 1.0, 0.3404], ["H", 0.1667, 0.1667, 0.3404], ["H", 0.3333, 0.5, 0.3404], ["H", 0.5, 0.8333, 0.3404], ["H", 0.6667, 0.6667, 0.3404], ["H", 0.6667, 0.1667, 0.3404], ["H", 0.8333, 0.5, 0.3404], ["H", 0.0, 0.8333, 0.3404], ["H", 1.0, 0.3333, 0.3404], ["Ga", 0.0051, 0.5004, 0.0012], ["Ga", 0.1673, 0.8321, 0.9997], ["Ga", 0.9971, 0.9984, 0.9994], ["Ga", 0.1663, 0.3331, 0.9999], ["Ga", 0.3388, 0.6713, 0.9985], ["Ga", 0.3338, 0.1648, 0.0012], ["Ga", 0.4998, 0.4984, 0.0031], ["Ga", 0.6671, 0.8317, 0.0024], ["Ga", 0.5061, 0.0042, 0.0016], ["Ga", 0.672, 0.3384, 0.9994], ["Ga", 0.8356, 0.6696, 0.0019], ["Ga", 0.8371, 0.1695, 0.9982], ["N", 0.1718, 0.6687, 0.013], ["N", 0.3347, 0.9987, 0.0129], ["N", 0.1658, 0.1651, 0.0131], ["N", 0.3328, 0.502, 0.0133], ["N", 0.5016, 0.8354, 0.0147], ["N", 0.5024, 0.3313, 0.014], ["N", 0.6669, 0.6645, 0.0149], ["N", 0.833, 0.0008, 0.0138], ["N", 0.672, 0.1726, 0.0132], ["N", 0.8381, 0.5038, 0.0139], ["N", 0.0033, 0.8362, 0.014], ["N", 0.003, 0.333, 0.0141], ["Ga", 0.1678, 0.6671, 0.0549], ["Ga", 0.3333, 0.9994, 0.0551], ["Ga", 0.166, 0.1663, 0.055], ["Ga", 0.3325, 0.5006, 0.0551], ["Ga", 0.4997, 0.8331, 0.0556], ["Ga", 0.5009, 0.3327, 0.0556], ["Ga", 0.667, 0.6667, 0.0561], ["Ga", 0.8338, 0.0009, 0.0551], ["Ga", 0.6684, 0.168, 0.0549], ["Ga", 0.8339, 0.5003, 0.0554], ["Ga", 0.0008, 0.8343, 0.0553], ["Ga", 0.0002, 0.3326, 0.0552], ["N", 0.0, 0.5, 0.0688], ["N", 0.1667, 0.8333, 0.0688], ["N", 0.0, 0.0, 0.0688], ["N", 0.1667, 0.3333, 0.0688], ["N", 0.3333, 0.6667, 0.0688], ["N", 0.3333, 0.1667, 0.0688], ["N", 0.5, 0.5, 0.0688], ["N", 0.6667, 0.8333, 0.0688], ["N", 0.5, 0.0, 0.0688], ["N", 0.6667, 0.3333, 0.0688], ["N", 0.8333, 0.6667, 0.0688], ["N", 0.8333, 0.1667, 0.0688], ["Ga", 0.0, 0.5, 0.1104], ["Ga", 0.1667, 0.8333, 0.1104], ["Ga", 0.0, 0.0, 0.1104], ["Ga", 0.1667, 0.3333, 0.1104], ["Ga", 0.3333, 0.6667, 0.1104], ["Ga", 0.3333, 0.1667, 0.1104], ["Ga", 0.5, 0.5, 0.1104], ["Ga", 0.6667, 0.8333, 0.1104], ["Ga", 0.5, 0.0, 0.1104], ["Ga", 0.6667, 0.3333, 0.1104], ["Ga", 0.8333, 0.6667, 0.1104], ["Ga", 0.8333, 0.1667, 0.1104], ["N", 0.1667, 0.6667, 0.124], ["N", 0.3333, 1.0, 0.124], ["N", 0.1667, 0.1667, 0.124], ["N", 0.3333, 0.5, 0.124], ["N", 0.5, 0.8333, 0.124], ["N", 0.5, 0.3333, 0.124], ["N", 0.6667, 0.6667, 0.124], ["N", 0.8333, 1.0, 0.124], ["N", 0.6667, 0.1667, 0.124], ["N", 0.8333, 0.5, 0.124], ["N", 0.0, 0.8333, 0.124], ["N", 1.0, 0.3333, 0.124], ["Ga", 0.1667, 0.6667, 0.1657], ["Ga", 0.3333, 1.0, 0.1657], ["Ga", 0.1667, 0.1667, 0.1657], ["Ga", 0.3333, 0.5, 0.1657], ["Ga", 0.5, 0.8333, 0.1657], ["Ga", 0.5, 0.3333, 0.1657], ["Ga", 0.6667, 0.6667, 0.1657], ["Ga", 0.8333, 1.0, 0.1657], ["Ga", 0.6667, 0.1667, 0.1657], ["Ga", 0.8333, 0.5, 0.1657], ["Ga", 0.0, 0.8333, 0.1657], ["Ga", 1.0, 0.3333, 0.1657], ["N", 0.0, 0.5, 0.1793], ["N", 0.1667, 0.8333, 0.1793], ["N", 0.0, 0.0, 0.1793], ["N", 0.1667, 0.3333, 0.1793], ["N", 0.3333, 0.6667, 0.1793], ["N", 0.3333, 0.1667, 0.1793], ["N", 0.5, 0.5, 0.1793], ["N", 0.6667, 0.8333, 0.1793], ["N", 0.5, 0.0, 0.1793], ["N", 0.6667, 0.3333, 0.1793], ["N", 0.8333, 0.6667, 0.1793], ["N", 0.8333, 0.1667, 0.1793], ["Ga", 0.0, 0.5, 0.2209], ["Ga", 0.1667, 0.8333, 0.2209], ["Ga", 0.0, 0.0, 0.2209], ["Ga", 0.1667, 0.3333, 0.2209], ["Ga", 0.3333, 0.6667, 0.2209], ["Ga", 0.3333, 0.1667, 0.2209], ["Ga", 0.5, 0.5, 0.2209], ["Ga", 0.6667, 0.8333, 0.2209], ["Ga", 0.5, 0.0, 0.2209], ["Ga", 0.6667, 0.3333, 0.2209], ["Ga", 0.8333, 0.6667, 0.2209], ["Ga", 0.8333, 0.1667, 0.2209], ["N", 0.1667, 0.6667, 0.2345], ["N", 0.3333, 1.0, 0.2345], ["N", 0.1667, 0.1667, 0.2345], ["N", 0.3333, 0.5, 0.2345], ["N", 0.5, 0.8333, 0.2345], ["N", 0.5, 0.3333, 0.2345], ["N", 0.6667, 0.6667, 0.2345], ["N", 0.8333, 1.0, 0.2345], ["N", 0.6667, 0.1667, 0.2345], ["N", 0.8333, 0.5, 0.2345], ["N", 0.0, 0.8333, 0.2345], ["N", 1.0, 0.3333, 0.2345], ["H", 0.3333, 1.0, 0.2562], ["H", 0.1667, 0.1667, 0.2562], ["H", 0.3333, 0.5, 0.2562], ["H", 0.5, 0.8333, 0.2562], ["H", 0.6667, 0.6667, 0.2562], ["H", 0.6667, 0.1667, 0.2562], ["H", 0.8333, 0.5, 0.2562], ["H", 0.0, 0.8333, 0.2562], ["H", 1.0, 0.3333, 0.2562], ["O", 0.7032, 0.9913, 0.7413], ["O", 0.868, 0.7091, 0.8362], ["Nb", 0.8892, 0.3201, 0.8677], ["Nb", 0.1847, 0.1989, 0.6559], ["O", 0.1678, 0.3055, 0.7336], ["Nb", 0.2867, 0.27, 0.7522], ["O", 0.7089, 0.947, 0.9194], ["N", 0.7423, 0.539, 0.7869], ["N", 0.3316, 0.6857, 0.6352], ["O", 0.0103, 0.6985, 0.7757], ["N", 0.8181, 0.1597, 0.6418], ["Nb", 0.8593, 0.7411, 0.7112], ["O", 0.5326, 0.0064, 0.9622], ["O", 0.7956, 0.8509, 0.686], ["O", 0.4441, 0.7574, 0.7318], ["O", 0.6469, 0.8053, 0.9634], ["N", 0.4952, 0.7057, 0.6787], ["N", 0.629, 0.9855, 0.6833], ["O", 0.1402, 0.8187, 0.9604], ["Nb", 0.3419, 0.6406, 0.7825], ["O", 0.2653, 0.8427, 0.7443], ["N", 0.8629, 0.1795, 0.9586], ["O", 0.0716, 0.4395, 0.8717], ["O", 0.7847, 0.6335, 0.6319], ["O", 0.3864, 0.5457, 0.8637], ["Mg", 0.6596, 0.6815, 0.6547], ["O", 0.0306, 0.9086, 0.9074], ["Nb", 0.7309, 0.205, 0.6733], ["Nb", 0.4786, 0.0298, 0.8073], ["Nb", 0.1577, 0.0971, 0.8909], ["O", 0.0084, 0.4837, 0.9624], ["O", 0.5759, 0.5689, 0.9089], ["O", 0.3754, 0.7102, 0.9598], ["Mg", 0.8375, 0.2138, 0.8118], ["Nb", 0.2272, 0.6796, 0.7176], ["O", 0.6536, 0.525, 0.6799], ["O", 0.2346, 0.5612, 0.8125], ["O", 0.0264, 0.1539, 0.6828], ["Nb", 0.6767, 0.406, 0.8218], ["Nb", 0.3463, 0.3311, 0.9438], ["O", 0.4568, 0.833, 0.7926], ["O", 0.2907, 0.0183, 0.8906], ["O", 0.4394, 0.8554, 0.9061], ["Nb", 0.1692, 0.9091, 0.7634], ["O", 0.8339, 0.1976, 0.706], ["Nb", 0.3621, 0.91, 0.8773], ["Mg", 0.6583, 0.9037, 0.7797], ["O", 0.7501, 0.3203, 0.7666], ["N", 0.005, 0.0338, 0.6355], ["Nb", 0.47, 0.4584, 0.8794], ["O", 0.2929, 0.1417, 0.6346], ["Nb", 0.8779, 0.7508, 0.8004], ["Nb", 0.8602, 0.4236, 0.9374], ["Nb", 0.9895, 0.7746, 0.9369], ["O", 0.4848, 0.5356, 0.6351], ["Nb", 0.343, 0.5553, 0.6577], ["Nb", 0.8921, 0.5173, 0.7545], ["Nb", 0.4569, 0.8634, 0.6624], ["O", 0.7248, 0.7731, 0.7884], ["Nb", 0.6115, 0.8364, 0.7131], ["N", 0.9226, 0.6004, 0.9194], ["Mg", 0.6519, 0.647, 0.9453], ["O", 0.4891, 0.0061, 0.8469], ["O", 0.3482, 0.3053, 0.6836], ["O", 0.8697, 0.166, 0.8498], ["O", 0.4848, 0.9971, 0.6345], ["N", 0.4891, 0.3918, 0.7382], ["O", 0.7039, 0.3729, 0.9603], ["O", 0.2126, 0.5789, 0.7535], ["N", 0.7781, 0.5525, 0.7309], ["O", 0.7022, 0.8604, 0.6347], ["O", 0.5369, 0.223, 0.8084], ["Mg", 0.0494, 0.3375, 0.7065], ["O", 0.3398, 0.1804, 0.9613], ["O", 0.0478, 0.6336, 0.7225], ["O", 0.9722, 0.9803, 0.96], ["O", 0.9224, 0.1929, 0.7766], ["O", 0.035, 0.9349, 0.7933], ["O", 0.4971, 0.4851, 0.9632], ["O", 0.3097, 0.8235, 0.6874], ["O", 0.9982, 0.8613, 0.7336], ["O", 0.5742, 0.2272, 0.6911], ["O", 0.8078, 0.2985, 0.9051], ["O", 0.9566, 0.3926, 0.7387], ["O", 0.2066, 0.5266, 0.6915], ["O", 0.8601, 0.4051, 0.6813], ["Nb", 0.6236, 0.5713, 0.7586], ["Nb", 0.8626, 0.0185, 0.6592], ["N", 0.6814, 0.7207, 0.7318], ["O", 0.6632, 0.0787, 0.7918], ["O", 0.2428, 0.0859, 0.7433], ["O", 0.7096, 0.3464, 0.6377], ["N", 0.3253, 0.2872, 0.9029], ["Nb", 0.8101, 0.2014, 0.7501], ["Mg", 0.2349, 0.5757, 0.8533], ["Mg", 0.1884, 0.0923, 0.8138], ["O", 0.8294, 0.6943, 0.9626], ["O", 0.2363, 0.7509, 0.8615], ["O", 0.4562, 0.5601, 0.7759], ["O", 0.2579, 0.2567, 0.7902], ["N", 0.8227, 0.3767, 0.8341], ["N", 0.1977, 0.3525, 0.6375], ["Nb", 0.5273, 0.3648, 0.6985], ["O", 0.197, 0.3328, 0.9602], ["O", 0.1487, 0.1055, 0.8533], ["O", 0.9365, 0.6981, 0.6791], ["Nb", 0.888, 0.0613, 0.9361], ["Nb", 0.5286, 0.8646, 0.9421], ["Nb", 0.8598, 0.5357, 0.6551], ["N", 0.2956, 0.9823, 0.7959], ["N", 0.5805, 0.4312, 0.8514], ["O", 0.0305, 0.1514, 0.9066], ["O", 0.0066, 0.5653, 0.6323]]}, "structure_after_r2scan": {"lattice_angstrom": [[9.567, 5.524, 0.0], [-9.567, 5.524, 0.0], [0.0, 0.0, 47.036]], "sites_fractional": [["Ga", 0.9986, 0.503, 0.5957], ["Ga", 0.1659, 0.8341, 0.59], ["Ga", 0.9994, 0.004, 0.596], ["Ga", 0.1679, 0.3361, 0.5968], ["Ga", 0.3344, 0.6689, 0.5957], ["Ga", 0.3296, 0.1655, 0.5965], ["Ga", 0.4968, 0.502, 0.5965], ["Ga", 0.6707, 0.8378, 0.5965], ["Ga", 0.5009, 0.0003, 0.5961], ["Ga", 0.6683, 0.3335, 0.5985], ["Ga", 0.826, 0.6621, 0.5949], ["Ga", 0.8308, 0.1668, 0.6004], ["N", 0.1668, 0.668, 0.5819], ["N", 0.3338, 0.0008, 0.5824], ["N", 0.1661, 0.1689, 0.5818], ["N", 0.3311, 0.5015, 0.5819], ["N", 0.5019, 0.8348, 0.5827], ["N", 0.5, 0.3335, 0.5846], ["N", 0.6632, 0.6683, 0.582], ["N", 0.834, 0.0055, 0.5826], ["N", 0.6668, 0.1673, 0.5837], ["N", 0.831, 0.4983, 0.5818], ["N", 0.9971, 0.833, 0.5833], ["N", 0.9976, 0.3338, 0.5846], ["Ga", 0.1668, 0.6652, 0.5404], ["Ga", 0.3353, 0.0019, 0.5406], ["Ga", 0.1667, 0.1675, 0.5412], ["Ga", 0.333, 0.4997, 0.5411], ["Ga", 0.5009, 0.8336, 0.5415], ["Ga", 0.5009, 0.3339, 0.5423], ["Ga", 0.6654, 0.667, 0.5412], ["Ga", 0.8329, 0.0014, 0.5417], ["Ga", 0.668, 0.1675, 0.5422], ["Ga", 0.8324, 0.4989, 0.5411], ["Ga", 0.9979, 0.8334, 0.5408], ["Ga", 0.9991, 0.332, 0.5424], ["N", 0.0, 0.5, 0.5277], ["N", 0.1667, 0.8333, 0.5277], ["N", 0.0, 0.0, 0.5277], ["N", 0.1667, 0.3333, 0.5277], ["N", 0.3333, 0.6667, 0.5277], ["N", 0.3333, 0.1667, 0.5277], ["N", 0.5, 0.5, 0.5277], ["N", 0.6667, 0.8333, 0.5277], ["N", 0.5, 0.0, 0.5277], ["N", 0.6667, 0.3333, 0.5277], ["N", 0.8333, 0.6667, 0.5277], ["N", 0.8333, 0.1667, 0.5277], ["Ga", 0.0, 0.5, 0.4861], ["Ga", 0.1667, 0.8333, 0.4861], ["Ga", 0.0, 0.0, 0.4861], ["Ga", 0.1667, 0.3333, 0.4861], ["Ga", 0.3333, 0.6667, 0.4861], ["Ga", 0.3333, 0.1667, 0.4861], ["Ga", 0.5, 0.5, 0.4861], ["Ga", 0.6667, 0.8333, 0.4861], ["Ga", 0.5, 0.0, 0.4861], ["Ga", 0.6667, 0.3333, 0.4861], ["Ga", 0.8333, 0.6667, 0.4861], ["Ga", 0.8333, 0.1667, 0.4861], ["N", 0.1667, 0.6667, 0.4725], ["N", 0.3333, 1.0, 0.4725], ["N", 0.1667, 0.1667, 0.4725], ["N", 0.3333, 0.5, 0.4725], ["N", 0.5, 0.8333, 0.4725], ["N", 0.5, 0.3333, 0.4725], ["N", 0.6667, 0.6667, 0.4725], ["N", 0.8333, 1.0, 0.4725], ["N", 0.6667, 0.1667, 0.4725], ["N", 0.8333, 0.5, 0.4725], ["N", 0.0, 0.8333, 0.4725], ["N", 1.0, 0.3333, 0.4725], ["Ga", 0.1667, 0.6667, 0.4309], ["Ga", 0.3333, 1.0, 0.4309], ["Ga", 0.1667, 0.1667, 0.4309], ["Ga", 0.3333, 0.5, 0.4309], ["Ga", 0.5, 0.8333, 0.4309], ["Ga", 0.5, 0.3333, 0.4309], ["Ga", 0.6667, 0.6667, 0.4309], ["Ga", 0.8333, 1.0, 0.4309], ["Ga", 0.6667, 0.1667, 0.4309], ["Ga", 0.8333, 0.5, 0.4309], ["Ga", 0.0, 0.8333, 0.4309], ["Ga", 1.0, 0.3333, 0.4309], ["N", 0.0, 0.5, 0.4173], ["N", 0.1667, 0.8333, 0.4173], ["N", 0.0, 0.0, 0.4173], ["N", 0.1667, 0.3333, 0.4173], ["N", 0.3333, 0.6667, 0.4173], ["N", 0.3333, 0.1667, 0.4173], ["N", 0.5, 0.5, 0.4173], ["N", 0.6667, 0.8333, 0.4173], ["N", 0.5, 0.0, 0.4173], ["N", 0.6667, 0.3333, 0.4173], ["N", 0.8333, 0.6667, 0.4173], ["N", 0.8333, 0.1667, 0.4173], ["Ga", 0.0, 0.5, 0.3757], ["Ga", 0.1667, 0.8333, 0.3757], ["Ga", 0.0, 0.0, 0.3757], ["Ga", 0.1667, 0.3333, 0.3757], ["Ga", 0.3333, 0.6667, 0.3757], ["Ga", 0.3333, 0.1667, 0.3757], ["Ga", 0.5, 0.5, 0.3757], ["Ga", 0.6667, 0.8333, 0.3757], ["Ga", 0.5, 0.0, 0.3757], ["Ga", 0.6667, 0.3333, 0.3757], ["Ga", 0.8333, 0.6667, 0.3757], ["Ga", 0.8333, 0.1667, 0.3757], ["N", 0.1667, 0.6667, 0.362], ["N", 0.3333, 1.0, 0.362], ["N", 0.1667, 0.1667, 0.362], ["N", 0.3333, 0.5, 0.362], ["N", 0.5, 0.8333, 0.362], ["N", 0.5, 0.3333, 0.362], ["N", 0.6667, 0.6667, 0.362], ["N", 0.8333, 1.0, 0.362], ["N", 0.6667, 0.1667, 0.362], ["N", 0.8333, 0.5, 0.362], ["N", 0.0, 0.8333, 0.362], ["N", 1.0, 0.3333, 0.362], ["H", 0.3333, 1.0, 0.3404], ["H", 0.1667, 0.1667, 0.3404], ["H", 0.3333, 0.5, 0.3404], ["H", 0.5, 0.8333, 0.3404], ["H", 0.6667, 0.6667, 0.3404], ["H", 0.6667, 0.1667, 0.3404], ["H", 0.8333, 0.5, 0.3404], ["H", 0.0, 0.8333, 0.3404], ["H", 1.0, 0.3333, 0.3404], ["Ga", 0.0044, 0.4983, 0.0005], ["Ga", 0.1654, 0.8312, 0.999], ["Ga", 0.998, 0.9975, 0.9997], ["Ga", 0.168, 0.3332, 0.9995], ["Ga", 0.3409, 0.6697, 0.9988], ["Ga", 0.3355, 0.1666, 0.0003], ["Ga", 0.4989, 0.4968, 0.0044], ["Ga", 0.669, 0.8337, 0.0012], ["Ga", 0.5046, 0.0032, 0.0012], ["Ga", 0.6716, 0.3378, 0.9992], ["Ga", 0.8334, 0.6684, 0.0016], ["Ga", 0.8362, 0.1663, 0.9987], ["N", 0.172, 0.6677, 0.0124], ["N", 0.3332, 0.9984, 0.0125], ["N", 0.1672, 0.1653, 0.0129], ["N", 0.3318, 0.5008, 0.0141], ["N", 0.5033, 0.8359, 0.0144], ["N", 0.5033, 0.33, 0.0146], ["N", 0.6667, 0.6663, 0.0149], ["N", 0.8342, 0.9996, 0.0144], ["N", 0.6711, 0.1712, 0.0132], ["N", 0.8385, 0.5033, 0.0136], ["N", 0.002, 0.8336, 0.0141], ["N", 0.0028, 0.3312, 0.0138], ["Ga", 0.1678, 0.667, 0.0545], ["Ga", 0.333, 0.9995, 0.0548], ["Ga", 0.1663, 0.1665, 0.0547], ["Ga", 0.3318, 0.5003, 0.0554], ["Ga", 0.5003, 0.8333, 0.0554], ["Ga", 0.5009, 0.332, 0.0557], ["Ga", 0.6673, 0.6675, 0.056], ["Ga", 0.8336, 0.0004, 0.0552], ["Ga", 0.668, 0.1678, 0.0548], ["Ga", 0.8339, 0.5002, 0.0551], ["Ga", 0.0006, 0.8339, 0.0552], ["Ga", 0.0003, 0.3324, 0.055], ["N", 0.0, 0.5, 0.0688], ["N", 0.1667, 0.8333, 0.0688], ["N", 0.0, 0.0, 0.0688], ["N", 0.1667, 0.3333, 0.0688], ["N", 0.3333, 0.6667, 0.0688], ["N", 0.3333, 0.1667, 0.0688], ["N", 0.5, 0.5, 0.0688], ["N", 0.6667, 0.8333, 0.0688], ["N", 0.5, 0.0, 0.0688], ["N", 0.6667, 0.3333, 0.0688], ["N", 0.8333, 0.6667, 0.0688], ["N", 0.8333, 0.1667, 0.0688], ["Ga", 0.0, 0.5, 0.1104], ["Ga", 0.1667, 0.8333, 0.1104], ["Ga", 0.0, 0.0, 0.1104], ["Ga", 0.1667, 0.3333, 0.1104], ["Ga", 0.3333, 0.6667, 0.1104], ["Ga", 0.3333, 0.1667, 0.1104], ["Ga", 0.5, 0.5, 0.1104], ["Ga", 0.6667, 0.8333, 0.1104], ["Ga", 0.5, 0.0, 0.1104], ["Ga", 0.6667, 0.3333, 0.1104], ["Ga", 0.8333, 0.6667, 0.1104], ["Ga", 0.8333, 0.1667, 0.1104], ["N", 0.1667, 0.6667, 0.124], ["N", 0.3333, 1.0, 0.124], ["N", 0.1667, 0.1667, 0.124], ["N", 0.3333, 0.5, 0.124], ["N", 0.5, 0.8333, 0.124], ["N", 0.5, 0.3333, 0.124], ["N", 0.6667, 0.6667, 0.124], ["N", 0.8333, 1.0, 0.124], ["N", 0.6667, 0.1667, 0.124], ["N", 0.8333, 0.5, 0.124], ["N", 0.0, 0.8333, 0.124], ["N", 1.0, 0.3333, 0.124], ["Ga", 0.1667, 0.6667, 0.1657], ["Ga", 0.3333, 1.0, 0.1657], ["Ga", 0.1667, 0.1667, 0.1657], ["Ga", 0.3333, 0.5, 0.1657], ["Ga", 0.5, 0.8333, 0.1657], ["Ga", 0.5, 0.3333, 0.1657], ["Ga", 0.6667, 0.6667, 0.1657], ["Ga", 0.8333, 1.0, 0.1657], ["Ga", 0.6667, 0.1667, 0.1657], ["Ga", 0.8333, 0.5, 0.1657], ["Ga", 0.0, 0.8333, 0.1657], ["Ga", 1.0, 0.3333, 0.1657], ["N", 0.0, 0.5, 0.1793], ["N", 0.1667, 0.8333, 0.1793], ["N", 0.0, 0.0, 0.1793], ["N", 0.1667, 0.3333, 0.1793], ["N", 0.3333, 0.6667, 0.1793], ["N", 0.3333, 0.1667, 0.1793], ["N", 0.5, 0.5, 0.1793], ["N", 0.6667, 0.8333, 0.1793], ["N", 0.5, 0.0, 0.1793], ["N", 0.6667, 0.3333, 0.1793], ["N", 0.8333, 0.6667, 0.1793], ["N", 0.8333, 0.1667, 0.1793], ["Ga", 0.0, 0.5, 0.2209], ["Ga", 0.1667, 0.8333, 0.2209], ["Ga", 0.0, 0.0, 0.2209], ["Ga", 0.1667, 0.3333, 0.2209], ["Ga", 0.3333, 0.6667, 0.2209], ["Ga", 0.3333, 0.1667, 0.2209], ["Ga", 0.5, 0.5, 0.2209], ["Ga", 0.6667, 0.8333, 0.2209], ["Ga", 0.5, 0.0, 0.2209], ["Ga", 0.6667, 0.3333, 0.2209], ["Ga", 0.8333, 0.6667, 0.2209], ["Ga", 0.8333, 0.1667, 0.2209], ["N", 0.1667, 0.6667, 0.2345], ["N", 0.3333, 1.0, 0.2345], ["N", 0.1667, 0.1667, 0.2345], ["N", 0.3333, 0.5, 0.2345], ["N", 0.5, 0.8333, 0.2345], ["N", 0.5, 0.3333, 0.2345], ["N", 0.6667, 0.6667, 0.2345], ["N", 0.8333, 1.0, 0.2345], ["N", 0.6667, 0.1667, 0.2345], ["N", 0.8333, 0.5, 0.2345], ["N", 0.0, 0.8333, 0.2345], ["N", 1.0, 0.3333, 0.2345], ["H", 0.3333, 1.0, 0.2562], ["H", 0.1667, 0.1667, 0.2562], ["H", 0.3333, 0.5, 0.2562], ["H", 0.5, 0.8333, 0.2562], ["H", 0.6667, 0.6667, 0.2562], ["H", 0.6667, 0.1667, 0.2562], ["H", 0.8333, 0.5, 0.2562], ["H", 0.0, 0.8333, 0.2562], ["H", 1.0, 0.3333, 0.2562], ["O", 0.694, 0.9716, 0.743], ["O", 0.8291, 0.634, 0.8347], ["Nb", 0.8853, 0.2876, 0.8702], ["Nb", 0.1792, 0.1881, 0.6552], ["O", 0.1713, 0.2929, 0.7359], ["Nb", 0.2907, 0.2627, 0.7555], ["O", 0.6796, 0.9334, 0.9162], ["N", 0.7367, 0.5106, 0.7854], ["N", 0.3268, 0.6726, 0.6358], ["O", 0.9999, 0.6752, 0.7758], ["N", 0.8153, 0.1502, 0.6417], ["Nb", 0.8545, 0.7273, 0.7119], ["O", 0.5185, 0.0004, 0.9618], ["O", 0.791, 0.8369, 0.6865], ["O", 0.4392, 0.7496, 0.7297], ["O", 0.667, 0.8259, 0.9614], ["N", 0.4923, 0.6887, 0.679], ["N", 0.6256, 0.9703, 0.684], ["O", 0.1327, 0.8159, 0.9601], ["Nb", 0.3221, 0.5748, 0.7844], ["O", 0.257, 0.8301, 0.7441], ["N", 0.8441, 0.1486, 0.9595], ["O", 0.0677, 0.4108, 0.8733], ["O", 0.7849, 0.6267, 0.6324], ["O", 0.3793, 0.5277, 0.8612], ["Mg", 0.6552, 0.6692, 0.655], ["O", 0.9758, 0.8889, 0.9086], ["Nb", 0.7201, 0.1859, 0.6732], ["Nb", 0.4757, 0.0603, 0.8121], ["Nb", 0.1217, 0.0793, 0.8915], ["O", 0.0016, 0.4679, 0.9621], ["O", 0.516, 0.515, 0.9146], ["O", 0.3888, 0.7, 0.9604], ["Mg", 0.8129, 0.1764, 0.8144], ["Nb", 0.2254, 0.6654, 0.7182], ["O", 0.6487, 0.5084, 0.6797], ["O", 0.1982, 0.4991, 0.8127], ["O", 0.0273, 0.1403, 0.6833], ["Nb", 0.697, 0.4235, 0.8286], ["Nb", 0.3514, 0.3389, 0.9425], ["O", 0.4426, 0.7539, 0.7937], ["O", 0.2254, 0.9682, 0.892], ["O", 0.4013, 0.8408, 0.908], ["Nb", 0.166, 0.8966, 0.7645], ["O", 0.8347, 0.1804, 0.7046], ["Nb", 0.3237, 0.8871, 0.8777], ["Mg", 0.6354, 0.8742, 0.7815], ["O", 0.7291, 0.2856, 0.7617], ["N", 0.996, 0.0203, 0.6356], ["Nb", 0.4411, 0.4265, 0.8795], ["O", 0.2861, 0.1287, 0.634], ["Nb", 0.8632, 0.7169, 0.7995], ["Nb", 0.8563, 0.4187, 0.9368], ["Nb", 0.9779, 0.7691, 0.937], ["O", 0.4819, 0.5229, 0.6348], ["Nb", 0.3407, 0.5414, 0.658], ["Nb", 0.8869, 0.4949, 0.7538], ["Nb", 0.4523, 0.8472, 0.6624], ["O", 0.7181, 0.7474, 0.789], ["Nb", 0.6091, 0.8202, 0.7136], ["N", 0.9182, 0.5954, 0.9195], ["Mg", 0.6375, 0.6419, 0.9452], ["O", 0.4611, 0.012, 0.8515], ["O", 0.3396, 0.3016, 0.6819], ["O", 0.8562, 0.1315, 0.8516], ["O", 0.4846, 0.9844, 0.6349], ["N", 0.4909, 0.3576, 0.7354], ["O", 0.7024, 0.369, 0.9603], ["O", 0.2159, 0.5652, 0.753], ["N", 0.7784, 0.5363, 0.7303], ["O", 0.6959, 0.8507, 0.6354], ["O", 0.5388, 0.2468, 0.8095], ["Mg", 0.0542, 0.3204, 0.7074], ["O", 0.3501, 0.1921, 0.9609], ["O", 0.0423, 0.6107, 0.7233], ["O", 0.9722, 0.9723, 0.961], ["O", 0.895, 0.1611, 0.7791], ["O", 0.0215, 0.9009, 0.7957], ["O", 0.4972, 0.4858, 0.9658], ["O", 0.3048, 0.8083, 0.6867], ["O", 0.9899, 0.8445, 0.7354], ["O", 0.5539, 0.1972, 0.6872], ["O", 0.8054, 0.2847, 0.9068], ["O", 0.9599, 0.3708, 0.7402], ["O", 0.2043, 0.5109, 0.692], ["O", 0.8358, 0.3861, 0.6831], ["Nb", 0.618, 0.5349, 0.7563], ["Nb", 0.8579, 0.0081, 0.66], ["N", 0.6712, 0.6962, 0.7321], ["O", 0.6252, 0.0374, 0.7988], ["O", 0.2368, 0.0737, 0.7462], ["O", 0.7008, 0.3373, 0.6372], ["N", 0.2946, 0.261, 0.9023], ["Nb", 0.807, 0.1812, 0.7487], ["Mg", 0.22, 0.5511, 0.8522], ["Mg", 0.1639, 0.0685, 0.815], ["O", 0.8177, 0.6846, 0.9622], ["O", 0.221, 0.7279, 0.8591], ["O", 0.4314, 0.486, 0.7732], ["O", 0.238, 0.2338, 0.7925], ["N", 0.8089, 0.3452, 0.838], ["N", 0.1887, 0.3407, 0.6372], ["Nb", 0.516, 0.3407, 0.6953], ["O", 0.2042, 0.3389, 0.9602], ["O", 0.1173, 0.0869, 0.8539], ["O", 0.932, 0.6841, 0.6801], ["Nb", 0.8588, 0.0257, 0.9373], ["Nb", 0.5165, 0.863, 0.9404], ["Nb", 0.8495, 0.5198, 0.6561], ["N", 0.2912, 0.9757, 0.7977], ["N", 0.5721, 0.4029, 0.8578], ["O", 0.9925, 0.1306, 0.907], ["O", 0.9963, 0.5442, 0.6336]]}, "definitions": "The barrier for holes is the channel's valence edge less the insulator's, and that for electrons is the insulator's conduction edge less the channel's. By our own rule, the glass's valence edge passes over one filled level for every 20 anions, which in oxides usually puts it 0.2 to 0.7 eV under the highest, and with nitrogen can put it further. Its conduction edge passes over up to as many empty levels that are spread over fewer than ten atoms.", "run_times": ["r²SCAN and HSE06 on the channel's crystal (4 atoms): 11 s on 16 vCPUs (Intel Xeon).", "melt, quench and vibrations of the glass with PET-MAD, 6 runs (105 atoms): 1,789 to 2,000 s each on 4 vCPUs (AMD EPYC).", "r²SCAN relaxation of the glass in the DFT code, 6 runs (105 atoms): 423 to 779 s each on 16 vCPUs (AMD EPYC, Intel Xeon).", "levels of the glass in the DFT code, once with HSE06 and twice with dielectric-dependent PBE0, 6 runs (105 atoms): 432 to 532 s each on 16 vCPUs (AMD EPYC, Intel Xeon).", "melt and quench of the insulator on the channel with PET-MAD, 10 runs (281 atoms): 1,163 to 2,845 s each on 16 vCPUs (AMD EPYC).", "r²SCAN relaxation of the stack in the DFT code, 10 runs (371 atoms): 392 to 809 s each on 16 vCPUs (AMD EPYC, Intel Xeon)."]}